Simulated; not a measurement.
{"formula": "Sn3GeS4", "space_group": "Pm", "property": "electric field gradients and quadrupole couplings", "method": {"name": "r²SCAN+rVV10", "program": "dft", "known_error": "In our tests on 74 crystals, 83 quadrupole couplings of various elements lay typically 10% from the measured ones, and within 25% four times in five, though small ones can be far off."}, "notes": ["The gradients are for atoms at rest. Vzz is the tensor's principal value of largest size. A coupling is the size of eQVzz/h, for the isotope's tabulated quadrupole moment Q (Stone, IAEA, INDC(NDS)-0833, 2021). A site's number counts its element's sites in the structure's order.", "Spin–orbit coupling is left out, which can move the gradients at and beside Sn. In our tests it moved some heavy elements' by next to nothing, and Bi's in Bi₂Se₃ by over half."], "caution": "The crystal's structure or ground state is in some doubt; see the notes after the results.", "structure": {"cell": {"a": 4.446, "b": 3.87, "c": 11.003, "beta": 90.12}, "sites": [["Sn", "1a", 0, 0, 0], ["Sn", "1a", 0.2444, 0, 0.4868], ["Sn", "1b", 0.4963, 0.5, 0.7304], ["Ge", "1b", 0.7311, 0.5, 0.2333], ["S", "1a", 0.3857, 0, 0.2534], ["S", "1a", 0.8876, 0, 0.7606], ["S", "1b", 0.3904, 0.5, 0.9632], ["S", "1b", 0.8531, 0.5, 0.4478]], "relaxed_in": "r²SCAN+rVV10", "starting_structure": "a calculated one from the Open Quantum Materials Database"}, "values": {"sites": {"Sn1": {"Vzz_1e21_V_per_m2": -12.6, "asymmetry": 0.46}, "Sn2": {"Vzz_1e21_V_per_m2": -13.1, "asymmetry": 0.26}, "Sn3": {"Vzz_1e21_V_per_m2": -14.5, "asymmetry": 0.28}, "Ge": {"Vzz_1e21_V_per_m2": -8.64, "asymmetry": 0.27, "isotope": "73Ge", "quadrupole_coupling_size_MHz": 40.9, "highest_NQR_line_MHz": 6.78}, "S1": {"Vzz_1e21_V_per_m2": -6.05, "asymmetry": 0.73, "Vzz_axis": "at 72° to its shortest bond (to Ge)", "isotope": "33S", "quadrupole_coupling_size_MHz": 10.2, "highest_NQR_line_MHz": 5.51}, "S2": {"Vzz_1e21_V_per_m2": -3.92, "asymmetry": 0.02, "Vzz_axis": "at 74° to its shortest bond (to Sn)", "isotope": "33S", "quadrupole_coupling_size_MHz": 6.58, "highest_NQR_line_MHz": 3.29}, "S3": {"Vzz_1e21_V_per_m2": -3.84, "asymmetry": 0.35, "Vzz_axis": "at 55° to its shortest bond (to Sn)", "isotope": "33S", "quadrupole_coupling_size_MHz": 6.44, "highest_NQR_line_MHz": 3.29}, "S4": {"Vzz_1e21_V_per_m2": -4.43, "asymmetry": 0.77, "Vzz_axis": "at 62° to its shortest bond (to Ge)", "isotope": "33S", "quadrupole_coupling_size_MHz": 7.44, "highest_NQR_line_MHz": 4.07}}}, "ground_state": {"method": "r²SCAN+rVV10", "program": "dft", "energy_above_hull_meV_per_atom": 15, "magnetic_order": "none"}, "notes_on_the_results": {"notes": ["By Löwdin's projections, S1's p orbital along the axis of Vzz holds 1.63 electrons, and the two across it 1.44 each on average; S2's p orbital along the axis of Vzz holds 1.63 electrons, and the two across it 1.50 each on average; S4's p orbital along the axis of Vzz holds 1.62 electrons, and the two across it 1.47 each on average. These counts move charge from anions to cations, so they compare only between sites with like neighbours, and to about 0.03 electron. In our tests an imbalance of under 0.2 electron followed the gradient poorly.", "The remaining notes are on the crystal's structure and ground state.", "At its size, the gap in r²SCAN+rVV10 is typically 20 to 40% too narrow, by our tests, and can be under half the real one."]}, "run_times": {"this_property": ["r²SCAN+rVV10 single point with electric field gradients (8 atoms, 196 k-points): 29 s on 4 vCPUs (AMD EPYC).", "r²SCAN+rVV10 single point (8 atoms, 196 k-points): 36 s on 4 vCPUs (AMD EPYC).", "Together these used 4.3 vCPU-minutes."]}}